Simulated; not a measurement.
{"formula": "Bi2GeSe4", "space_group": "R-3m", "property": "dielectric response", "method": {"name": "r²SCAN perturbation theory for the field, and r²SCAN+rVV10 finite displacements for the vibrations, at 0 K", "program": "dft", "known_error": "In our tests of r²SCAN on salts of Pb or Bi, without spin–orbit coupling, the electronic permittivity was typically 26% too low where it was over 10 (6 crystals)."}, "notes": ["The indices and the reflectance, at normal incidence, hold well below the gap and above the vibrations, and the polarisability is by Clausius and Mossotti's relation. A single permittivity is a mean over directions, and the single index and the reflectance follow from the mean electronic permittivity. The principal indices are listed lowest first, and the birefringence is their spread.", "Tensors have x along a and y in the plane of a and b, and a Born tensor is that of the atom at its site's listed position, with a row for each direction of the field. An element's sites are numbered in the structure's order.", "The listed frequencies are harmonic, at Γ and transverse, with each degenerate set given once. Stability away from Γ wasn't calculated.", "The remaining notes are on the crystal's structure and ground state.", "The ground state's two gaps alone don't show whether spin–orbit coupling has inverted the bands.", "Without spin–orbit coupling, the gap in r²SCAN+rVV10 of a compound of Pb, Bi or Po can be far wider than the real one, as it is in PbTe and Bi₂Te₃.", "With spin–orbit coupling a gap in r²SCAN+rVV10 is usually too narrow, unless the bands are inverted, so it needn't be nearer the real one than the gap without."], "caution": "Some of these results are doubtful; see the notes after them.", "structure": {"cell": {"a": 4.092, "c": 39.115}, "sites": [["Bi", "6c", 0, 0, 0.4237], ["Ge", "3a", 0, 0, 0], ["Se", "6c", 0, 0, 0.1307], ["Se", "6c", 0, 0, 0.2935]], "relaxed_in": "r²SCAN+rVV10", "starting_structure": "a calculated one from the Alexandria database"}, "values": {"static_permittivity": null, "electronic_permittivity": 19.0, "ionic_permittivity": null, "refractive_index": 4.36, "principal_refractive_indices": [3.717, 4.642, 4.642], "birefringence": 0.925, "reflectance_below_the_gap": 0.393, "electronic_polarisability_Å3_per_formula_unit": 38.7, "static_permittivity_tensor": null, "electronic_permittivity_tensor": [[21.5, 0, 0], [0, 21.5, 0], [0, 0, 13.8]], "born_charges_e": [{"site": "Bi", "mean": 5.53, "tensor": [[6.76, 0, 0], [0, 6.76, 0], [0, 0, 3.05]]}, {"site": "Ge", "mean": 5.13, "tensor": [[6.31, 0, 0], [0, 6.31, 0], [0, 0, 2.78]]}, {"site": "Se1", "mean": -3.34, "tensor": [[-4.41, 0, 0], [0, -4.41, 0], [0, 0, -1.2]]}, {"site": "Se2", "mean": -4.76, "tensor": [[-5.51, 0, 0], [0, -5.51, 0], [0, 0, -3.25]]}], "infrared_active_frequencies_cm-1": [8, 64, 107, 135, 156, 186], "permittivity_that_each_adds": null, "other_optical_frequencies_cm-1": [32, 55, 117, 140, 157, 188], "highest_polar_longitudinal_frequency_cm-1": 186}, "ground_state": {"method": "r²SCAN+rVV10", "program": "dft", "energy_above_hull_meV_per_atom": 27, "magnetic_order": "none"}, "notes_on_the_results": {"notes": ["The least direct gap is only 0.66 eV in r²SCAN, whose gaps are usually too narrow, and spin–orbit coupling is left out, so the electronic permittivity and the figures that follow from it may be far off.", "The static permittivity is too unsure to count as a result. A polar vibration, at 8 cm⁻¹, is too near zero to tell whether the crystal would distort, since for such a vibration a real frequency under 20 cm⁻¹ can't be told from an imaginary one. As calculated, the static permittivity would be 8703 in the plane of a and b and 20.1 along c, with a mean of 5809. The polar vibrations' mean frequency, weighted by what each adds and taken over inverse squares, is only roughly 8 cm⁻¹.", "The lowest optical vibration's kinetic energy is 53% Ge and 41% Se, and the highest one's 68% Se and 32% Bi.", "Spin–orbit coupling more than halves the gap in r²SCAN+rVV10, so these values, which leave it out, may be far off.", "The structure's symmetry forbids piezoelectricity."]}, "run_times": {"this_property": ["r²SCAN+rVV10 finite-difference Γ-point phonons with their ground state, 2 runs (7 atoms): 47 s (256 k-points) and 2.1 min (968 k-points) on 16 vCPUs (AMD EPYC).", "r²SCAN DFPT permittivity and Born charges with their ground state (7 atoms, 256 k-points, 800-point k-mesh for the density and further k-points of its own for the field's response): 92 s on 16 vCPUs (AMD EPYC).", "Together these used 70 vCPU-minutes."]}}